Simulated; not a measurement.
{"formula": "Ba8Ir2Au", "space_group": "C2/m", "property": "Bader charges", "method": {"name": "r²SCAN, with Bader's analysis of the density", "program": "our DFT code", "known_error": "In our tests on over 100 crystals, our DFT code's and VASP's mean charges of an element differed by 0.01 e in the median, and by about 0.3 e at most, in perchlorates, where our DFT code's match a calculation with all the electrons."}, "notes": ["Sites are numbered by element in the order of the structure's list, and are given only where an element's atoms differ by 0.05 e or more.", "A Bader charge is not an oxidation state: in a salt it's usually smaller, and in an alloy it also counts how the atoms share the space.", "Our own script averages the atoms' charges, and gives any maximum of the density on a bond between two like atoms of a non-metal or metalloid to those atoms.", "Electrons between the atoms, as in an electride, count as an atom's unless the density has a maximum there.", "The values leave out spin–orbit coupling."], "structure": {"cell": {"a": 14.46, "b": 11.078, "c": 6.624, "beta": 91.88}, "sites": [["Ba", "4i", 0.184, 0, 0.7371], ["Ba", "4i", 0.3992, 0, 0.2521], ["Ba", "8j", 0.1103, 0.2333, 0.2385], ["Ir", "4i", 0.3834, 0, 0.7541], ["Au", "2a", 0, 0, 0]], "relaxed_in": "r²SCAN", "starting_structure": "a calculated one from the Alexandria database"}, "values": {"mean_charges_e": {"Ba": 0.73, "Ir": -2.05, "Au": -1.7}, "charges_of_unlike_sites_e": {"Ba1": 0.52, "Ba2": 0.95, "Ba3": 0.72}, "mean_basin_volumes_Å3": {"Ba": 47.7, "Ir": 46.6, "Au": 55.5}}, "ground_state": {"method": "r²SCAN", "program": "our DFT code", "energy_above_hull_meV_per_atom": 67, "magnetic_order": "none"}, "run_times": {"this_property": ["Our DFT code, r²SCAN single point with Bader charges (11 atoms, 192 k-points): 17 s on 16 vCPUs (AMD EPYC)."]}}